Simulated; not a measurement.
{"formula": "HfRuRhGa", "space_group": "F-43m", "property": "band gap", "method": {"name": "HSE06, without phonons or spin–orbit coupling, but for the values that name the coupling", "program": "dft", "known_error": "In our tests HSE06 closed several narrow gaps, of up to 0.3 eV, and an optical one of 0.75 eV. A zero can also be false where the real crystal has a lower symmetry."}, "structure": {"cell": {"a": 6.233}, "sites": [["Hf", "4a", 0, 0, 0], ["Ru", "4c", 0.25, 0.25, 0.25], ["Rh", "4d", 0.75, 0.75, 0.75], ["Ga", "4b", 0.5, 0.5, 0.5]], "relaxed_in": "r²SCAN", "starting_structure": "a calculated one from the Open Quantum Materials Database"}, "values": {"band_gap_eV": 0.0, "band_gap_with_spin_orbit_eV": 0.0}, "ground_state": {"method": "r²SCAN", "program": "dft", "energy_above_hull_meV_per_atom": 0, "band_gap_eV": 0.0, "band_gap_with_spin_orbit_eV": 0.0, "magnetic_order": "none"}, "notes_on_the_results": {"notes": ["The valence and conduction bands overlap, by at least 0.32 eV.", "When HSE06 is made self-consistent with spin–orbit coupling, any gap is still under 0.05 eV."]}, "run_times": {"this_property": ["HSE06 single point with band energies (4 atoms, 6×6×6 k-mesh, bands at 3 k-points): 25 s on 16 vCPUs (AMD EPYC).", "HSE06+SOC single point with band energies (4 atoms, 6×6×6 k-mesh, bands at 2 k-points): 1.8 min on 16 vCPUs (AMD EPYC).", "Together these used 36 vCPU-minutes."]}}